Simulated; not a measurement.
{"formula": "Zr2CoSi", "space_group": "P2_1/m", "property": "orbital make-up of the electronic states", "method": {"name": "r²SCAN, with Löwdin's projections of the states", "program": "our DFT code", "known_error": "In our tests on 61 crystals, our DFT code and VASP agreed within 0.05 eV on a centre and 1 point on a share nine times in ten, but another choice of orbitals often changes a share by 10 to 60% of itself, and typically moves a centre by 0.1 eV, or by 0.3 for an early metal's d and 0.7 for a metal's p."}, "notes": ["Our DFT code projects the states on free atoms' orbitals, made orthogonal by Löwdin's method, and our own script averages over energy, so counts and shares are approximate.", "A shell's centre is the mean energy of the middle 80% of its filled states, over all its element's atoms, and its marks are the means around their 10% and 90% points. Its count includes its share of the bonds, so a formally empty shell has one too.", "Energies are from the Fermi level, and states are counted down to −12 eV, or −17 for Zr 4d and Si 3p. A shell may have gaps between its marks, so its centre is a mean and needn't be a level. Weight in a distant band can pull a mark far out, and the centre too.", "Densities of states are of both spins, and are converged to about 5%, except beside narrow peaks and in dips. Those at the Fermi level are averaged over about 0.1 eV, so beside a steep edge they take in its tail.", "The rest of the states lies in shells that aren't named, such as most elements' outer s, or in no orbital, as between the atoms. Most metals' empty p shells aren't projected on, so their neighbours' counts and shares take in part of that weight.", "The remaining notes are on the crystal's structure and ground state.", "r²SCAN puts the magnetic metals Cr, Fe and Co too low in energy beside many of their compounds, so one that has been made can seem unstable, most of all where that element is among its competing phases.", "r²SCAN can give a metal moments that are too large, or that the real one lacks, and can choose the wrong order."], "values": {"filled_shells": {"Zr 4d": {"electrons_per_atom": 3.1, "centre_eV": -1.95, "lower_mark_eV": -4.9, "upper_mark_eV": -0.3}, "Co 3d": {"electrons_per_atom": 7.8, "centre_eV": -2.02, "lower_mark_eV": -3.3, "upper_mark_eV": -0.8}, "Si 3p": {"electrons_per_atom": 3.1, "centre_eV": -2.97, "lower_mark_eV": -4.8, "upper_mark_eV": -0.8}}, "states_at_the_fermi_level_per_eV_per_atom": 0.87, "mean_states_per_eV_per_atom_in_ranges_from_the_fermi_level": {"−1.5 to 0 eV": 1.02, "−0.3 to 0 eV": 0.9, "0 to 0.3 eV": 0.84, "0 to 1.5 eV": 0.71}, "shares_at_the_fermi_level_percent": {"Zr 4d": 56, "Co 3d": 23, "Si 3p": 9, "the rest": 11}, "states_at_the_fermi_level_per_eV_per_atom_of_its_element": {"Zr 4d": 0.98, "Co 3d": 0.81, "Si 3p": 0.31}}, "structure": {"cell": {"a": 5.39, "b": 3.729, "c": 7.397, "beta": 110.65}, "sites": [["Zr", "2e", 0.211, 0.25, 0.4405], ["Zr", "2e", 0.2165, 0.25, 0.9132], ["Co", "2e", 0.6458, 0.25, 0.2884], ["Si", "2e", 0.6529, 0.25, 0.7892]], "relaxed_in": "r²SCAN", "starting_structure": "a calculated one from the Alexandria database"}, "ground_state": {"method": "r²SCAN", "program": "our DFT code", "energy_above_hull_meV_per_atom": 86, "magnetic_order": "antiferromagnetic"}, "notes_on_the_results": {"notes": ["Within 1.5 eV of the Fermi level the density of states, per eV and atom and averaged over about 0.1 eV, is highest (1.32) at −1.15 eV. Within 1.5 eV of the Fermi level it is lowest (0.53) at +1.45 eV.", "The remaining notes are on the crystal's structure and ground state.", "Another structure of this formula, one from OQMD in space group Pmc2_1, lies 16 meV per atom below the crystal."]}, "run_times": {"this_property": ["Our DFT code, r²SCAN single point with density of states (16 atoms, 210 k-points, 1,300-point k-mesh for the density of states, spin-polarised): 4.4 min on 16 vCPUs (Intel Xeon)."]}}